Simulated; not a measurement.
{"formula": "TiN", "space_group": "Fm-3m", "property": "optical response and colour of a metal", "method": {"name": "r²SCAN", "program": "dft", "known_error": "In our tests on 21 metals, its reflectance near 633 nm missed the measured one by 4 percentage points in the median, but by 19 to 28 in copper, TiN and AuAl₂, and in an earlier test by 38 in VN."}, "notes": ["The spectrum is that of independent particles, without local fields or spin–orbit coupling. The free electrons' damping isn't calculated, but taken as 0.1 eV. The transitions between bands are smeared by 0.1 eV, and their lifetimes, which would smooth peaks and dips, are left out.", "A reflectance is a flat surface's at normal incidence, and the colour is that of its mirror reflection in daylight. They and ε are means over polarisations. The film is free-standing and has that mean ε, and the sunlight is AM1.5G. The sphere is far smaller than the wavelength, and a value for a range is a mean over photon energy. The dip is the lowest clear local minimum from 390 to 750 nm, and its place is only rough.", "The lowest plasmon is taken as the first energy at which ε₁ rises through zero with an ε₂ under 2, or under 5 if that zero is sharp. The strongest peak of energy loss can lie far higher."], "values": {"unscreened_plasma_energy_of_free_electrons_eV": 7.85, "lowest_plasmon_eV": 2.74, "interband_onset_eV": null, "width_of_clear_window_above_plasmon_eV": 0.0, "reflectance_percent": {"450 nm": 18, "550 nm": 73, "633 nm": 86, "650 nm": 88}, "permittivity_at_633_nm": {"ε1": -9.2, "ε2": 2.4}, "dip_in_reflectance": {"wavelength_nm": 430, "reflectance_percent": 10}, "interband_ε2": {"0.5 eV": 27, "0.75 eV": 11, "1 eV": 5.2, "1.25 eV": 3.7, "1.5 eV": 1.8, "2 eV": 1.6, "3 eV": 2.0, "5 eV": 6.1}, "plasmonic_quality_−ε1/ε2_at_633_nm": 3.9, "colour_CIELAB": {"L*": 87, "a*": -3, "b*": 54, "C*": 54}, "sunlight_absorbed_by_an_opaque_piece_percent": 23, "daylight_through_a_10_nm_film_percent": 72, "absorption_of_a_small_sphere_in_water_um2_per_um3": {"400 to 700 nm": 45, "700 to 1350 nm": 1.4}, "mean_interband_ε2_from_800_to_2500_nm": 8.3}, "measured": ["The measured plasma energy is 7.75 eV, at room temperature, by spectroscopic ellipsometry, on a polycrystalline film (assessed by Patsalas et al., Materials Science and Engineering R, 2018).", "Measured: plasma energy 7 eV."], "structure": {"cell": {"a": 4.232}, "sites": [["Ti", "4a", 0, 0, 0], ["N", "4b", 0.5, 0.5, 0.5]], "relaxed_in": "r²SCAN", "starting_structure": "a measured one from the Crystallography Open Database"}, "ground_state": {"method": "r²SCAN", "program": "dft", "energy_above_hull_meV_per_atom": 0, "magnetic_order": "none"}, "notes_on_the_results": {"notes": ["With the transitions between bands, the lowest plasmon lies at 2.74 eV, where the mean ε₁ rises through zero and ε₂, with the free electrons' part, is 2.0.", "Up to 8 eV, the mean ε₂ of the transitions between bands has a local peak of 11 at 6.9 eV. It is already over 1 at 0.3 eV, the lowest energy that is looked at, so no onset is given. It is over 1 at the plasmon, so no clear window, in which it would stay under 1, opens there.", "Between 0.5 and 5 eV, a small sphere of it in water absorbs with its most prominent peak at 2.34 eV, where its cross-section for each volume is 115 μm² per μm³ and ε is −3.6 + 2.2i. The sphere's plasmon needs ε₁ near −3.5 and a small ε₂."]}, "run_times": {"this_property": ["r²SCAN single point with independent-particle optics (2 atoms, 15×15×15 k-mesh, 13 empty bands): 6 s on 4 vCPUs (AMD EPYC)."]}}